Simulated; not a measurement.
{"formula": "SrZrO3", "space_group": "P4/mbm", "property": "electric field gradients and quadrupole couplings", "method": {"name": "r²SCAN", "program": "dft", "known_error": "In our tests on 74 crystals, 83 quadrupole couplings of various elements lay typically 10% from the measured ones, and within 25% four times in five, though small ones can be far off."}, "notes": ["The gradients are for atoms at rest. Vzz is the tensor's principal value of largest size. A coupling is the size of eQVzz/h, for the isotope's tabulated quadrupole moment Q (Stone, IAEA, INDC(NDS)-0833, 2021). A site's number counts its element's sites in the structure's order.", "The remaining notes are on the crystal's structure and ground state.", "The gap in r²SCAN is typically 20 to 30% too narrow, by our tests."], "caution": "Some of these results are doubtful; see the notes after them.", "structure": {"cell": {"a": 5.775, "c": 4.185}, "sites": [["Sr", "2c", 0, 0.5, 0.5], ["Zr", "2a", 0, 0, 0], ["O", "2b", 0, 0, 0.5], ["O", "4g", 0.1941, 0.6941, 0]], "relaxed_in": "r²SCAN", "starting_structure": "a calculated one from the Open Quantum Materials Database"}, "values": {"sites": {"Sr": {"Vzz_1e21_V_per_m2": 8.89, "asymmetry": 0.51, "isotope": "87Sr", "quadrupole_coupling_size_MHz": 65.5, "highest_NQR_line_MHz": 10.7}, "Zr": {"Vzz_1e21_V_per_m2": 0.38, "asymmetry": 0.0, "isotope": "91Zr", "quadrupole_coupling_size_MHz": 1.61, "highest_NQR_line_MHz": 0.484}, "O1": {"Vzz_1e21_V_per_m2": -1.83, "asymmetry": 0.0, "Vzz_axis": "along c (towards a neighbouring Zr)", "isotope": "17O", "quadrupole_coupling_size_MHz": 1.13, "highest_NQR_line_MHz": 0.34}, "O2": {"Vzz_1e21_V_per_m2": 0.99, "asymmetry": 0.92, "Vzz_axis": "along c", "isotope": "17O", "quadrupole_coupling_size_MHz": 0.615, "highest_NQR_line_MHz": 0.165}}}, "measured": ["Measured on SrZrO3 (Pnma): field gradient asymmetry 0.62 (for Sr, by nuclear magnetic resonance).", "Measured on SrZrO3 (Pnma): quadrupole coupling 31.2 MHz (for Sr, for ⁸⁷Sr, by nuclear magnetic resonance)."], "ground_state": {"method": "r²SCAN", "program": "dft", "energy_above_hull_meV_per_atom": 17, "magnetic_order": "none"}, "notes_on_the_results": {"notes": ["By Löwdin's projections, O1's p orbital along the axis of Vzz holds 1.66 electrons, and the two across it 1.67 each on average; O2's p orbital along the axis of Vzz holds 1.67 electrons, and the two across it 1.67 each on average. These counts move charge from anions to cations, so they compare only between sites with like neighbours, and to about 0.03 electron. In our tests an imbalance of under 0.2 electron followed the gradient poorly.", "Where the asymmetry is near 1, Vzz's sign and axis say little.", "The remaining notes are on the crystal's structure and ground state.", "The crystal's relaxation began in space group Pmc2_1 with 10 atoms in the primitive cell, and ended within 0.03 Å of the higher symmetry of space group P4/mbm.", "The crystal lies 17 meV per atom above another structure of this formula, a measured one (COD 1528398) in space group Pnma."]}, "run_times": {"this_property": ["r²SCAN single point with electric field gradients (10 atoms, 280 k-points): 18 s on 4 vCPUs (AMD EPYC).", "r²SCAN single point (10 atoms, 280 k-points): 20 s on 4 vCPUs (AMD EPYC).", "Together these used 2.5 vCPU-minutes."]}}